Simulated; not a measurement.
{"layers_of": "NH2", "formula": "H2N", "series": "Only the coverage changes.", "face": "Rh(211)", "about": "Part of a network of reactions for the thermal atomic layer deposition of Rh on itself. The slab was cut from the crystal at rev-vdW-DF2's lattice (a = 3.811 Å), and is 8.4 Å thick, with its lowest 50% of atoms held. It has (111) terraces three atoms wide, between (100) steps. In rev-vdW-DF2's tests of this slab with Cl, CO and an adatom, a finer k-mesh than the energies' moved an energy of adsorption by up to 0.02 eV (1.3%), a wider cell (where the site was the same) by 0.006 eV (0.4%), and more held layers by 0.03 eV (1.7%), where the percentages are of those energies' mean size. The clean slab has no moment in rev-vdW-DF2, but r²SCAN+rVV10 has a magnetic state that is 2 meV an atom lower, which isn't used.", "method": "Plane-wave PAW DFT in our DFT code. rev-vdW-DF2 made the structures and vibrations, from starts that learned potentials proposed, and r²SCAN+rVV10, optB88-vdW and RPBE are single points on those structures. optB88-vdW is close kin to rev-vdW-DF2, so their agreement shows little. RPBE has no dispersion, so it binds large fragments too weakly, to the slab and to each other. A star marks what is adsorbed. Energies are electronic, with no zero-point energy unless they say so. PET-MAD ran with D3 dispersion. The slab is Rh72, with its lowest 36 atoms held, in a cell of 1.07 nm² by 25 Å, with a dipole correction. Its k-mesh is 2×2 shifted for structures and 3×3 for energies, which are extrapolated from a Gaussian smearing of 0.2 eV. Each energy had a search for lower electronic states. rev-vdW-DF2's also tested for a magnet, and the other methods have spin only where it found one. Each layer is the lowest that was found with every copy whole and touching the slab, and with no atom of the slab over about 1.8 Å from its site. It has to repeat with the cell, so an order that doesn't fit is missed. Copies may not come within bonding distance, of about 1.25 single bonds, except by metal, Si or B atoms, or as bare P. Nothing here tests a layer against breaking up, or against a compound of the film.", "known_errors": ["Against 9 binding energies of H, O and small molecules on Ru, Rh and Ir, derived from measurements, the mean absolute error was 0.33 eV (29% of the mean size) in rev-vdW-DF2, 0.49 (43%) in r²SCAN+rVV10, 0.33 (29%) in optB88-vdW and 0.29 (25%) in RPBE. In rev-vdW-DF2, all of them were too strong. RPBE's error is mostly that of NH₃ and two alkanes, which it binds too weakly or not at all. In rev-vdW-DF2, 7 differences between them of over 0.2 eV (0.61 on average) were 25% off, and 100% had the right sign. So rev-vdW-DF2 missed our pass mark (0.2 eV and 25%, with differences under 50% off and 85% right in sign). Trends between faces are barely tested. No measured case had a halogen, a precursor or a large ligand, or was on Mo or a compound.", "Against the 7 densest layers seen in vacuum on Ru and Rh, the mean absolute error was 0.10 of a layer (17% of the mean size) in rev-vdW-DF2, 0.14 (23%) in r²SCAN+rVV10, 0.10 (17%) in optB88-vdW and 0.08 (14%) in RPBE. Ours end where one more molecule binds by under 30 kT, partly at assumed temperatures, and Cl's and Br's were 56% and 31% too dense in rev-vdW-DF2, though slow sticking may limit the measured ones. Against 2 measured falls of binding with coverage on Ru, the mean absolute error was 0.18 eV (41% of the mean size) in rev-vdW-DF2, 0.15 (34%) in r²SCAN+rVV10, 0.18 (40%) in optB88-vdW and 0.07 (16%) in RPBE. So rev-vdW-DF2 met our pass mark (20% in the layers, and 0.2 eV and 50% in the falls). No measured case was of a large ligand, or on Mo or a compound.", "For 42 random fragments and faces, a search twice as long from another seed differed by 0.010 eV a copy on average over 216 counts (4% of their mean change with coverage), and 0.24 at worst, where no atom of the slab had moved by over 0.8 Å. Where one had, it was 0.037 eV a copy on average over 69 counts (11% of their mean change with coverage), and 0.23 at worst.", "In 54 random cases with no spin in the narrower cells, VASP's r²SCAN+rVV10 gave the changes in a copy's mean energy with coverage within 0.011 eV of this program's on average (2.4% of their mean size), and 0.05 eV at worst."], "search": "At each count the learned potential PET-MAD began 64 to 128 relaxations, of ordered and random arrangements and of changes to the lowest. Another learned potential also ranked the lowest, with short anneals. DFT relaxed up to 4 of each count, and a lower one may exist.", "reaction": "NH3(g) → NH2* + 0.5 H2(g)", "how_to_read": "A further copy's energy is the mean for those added since the row before. Structures have z from the clean slab's highest atom. Distances between copies leave out H. Only the last listed copy vibrates, with everything else still, and it needn't be a typical one.", "clean_face_in_rev-vdW-DF2": {"sides_Å": [[10.44, 0.0], [-2.09, 10.23]], "repeats_of_its_smallest_cell": 6, "work_function_eV": 5.15, "highest_atoms_Å": "Rh 5.91 0.85 -2.24; Rh 5.91 9.37 -2.24; Rh 3.82 2.55 -2.24; Rh 8.00 7.67 -2.24; Rh -0.35 5.96 -2.24; Rh 1.74 4.26 -2.24; Rh 0.00 8.52 -1.37; Rh 2.08 6.82 -1.37; Rh 0.00 0.00 -1.37; Rh 4.17 5.11 -1.37; Rh 6.26 3.41 -1.37; Rh 8.35 1.70 -1.37; Rh 2.43 9.36 -0.72; Rh 4.51 7.66 -0.72; Rh 2.43 0.84 -0.72; Rh 6.60 5.95 -0.72; Rh 8.69 4.25 -0.72; Rh 0.34 2.55 -0.72; Rh 4.83 1.66 0.00; Rh 6.92 -0.05 0.00; Rh 2.75 3.36 0.00; Rh 6.92 8.48 0.00; Rh -1.43 6.77 0.00; Rh 0.66 5.07 0.00"}, "layers": [{"copies": 1, "per_nm²": 0.9, "each_further_copy_eV": {"rev-vdW-DF2": -0.99, "r²SCAN+rVV10": -1.08, "optB88-vdW": -1.0, "RPBE": -0.52, "range": "0.56 eV, 62% of their mean size (0.09 eV without RPBE)", "signs": "agree"}, "in_rev-vdW-DF2": {"copies_by_their_bonds": {"N to 2 Rh": 1}, "bonds_to_the_slab_Å": {"N–Rh": "2.05"}, "mean_bader_charge_e": -0.24, "work_function_eV": 4.72, "largest_move_of_a_slab_atom_Å": 0.06, "the_last_copy's_wavenumbers_cm-1": "83 341 480 619 677 713 1476 3352 3446", "structure_Å": "N 8.17 7.87 1.58; H 8.76 8.60 1.99; H 7.72 7.33 2.32"}}, {"copies": 4, "per_nm²": 3.7, "each_further_copy_eV": {"rev-vdW-DF2": -0.76, "r²SCAN+rVV10": -0.85, "optB88-vdW": -0.76, "RPBE": -0.26, "range": "0.59 eV, 90% of their mean size (0.09 eV without RPBE)", "signs": "agree"}, "mean_of_all_copies_eV": {"rev-vdW-DF2": -0.82, "r²SCAN+rVV10": -0.91, "optB88-vdW": -0.82, "RPBE": -0.33}, "in_rev-vdW-DF2": {"copies_by_their_bonds": {"N to 2 Rh": 4}, "bonds_to_the_slab_Å": {"N–Rh": "2.03 to 2.08"}, "to_the_nearest_other_copy_Å": "3.01 to 5.26", "mean_bader_charge_e": -0.26, "work_function_eV": 3.57, "largest_move_of_a_slab_atom_Å": 0.2, "the_last_copy's_wavenumbers_cm-1": "148 407 481 649 740 803 1463 3251 3382", "structure_Å": "N 1.86 4.18 1.66; H 2.42 4.80 2.24; H 1.33 3.53 2.25; N 6.12 1.10 1.57; H 6.72 1.84 1.94; H 5.69 0.57 2.33; N 7.89 7.76 1.66; H 8.40 8.44 2.25; H 7.36 7.12 2.25; N 0.26 6.72 1.33; H 0.91 7.51 1.20; H 0.12 6.54 2.34"}}, {"copies": 6, "per_nm²": 5.6, "each_further_copy_eV": {"rev-vdW-DF2": -0.38, "r²SCAN+rVV10": -0.5, "optB88-vdW": -0.37, "RPBE": 0.2, "range": "0.70 eV, 193% of their mean size (0.13 eV without RPBE)", "signs": "differ, but only by RPBE's"}, "mean_of_all_copies_eV": {"rev-vdW-DF2": -0.67, "r²SCAN+rVV10": -0.77, "optB88-vdW": -0.67, "RPBE": -0.15}, "in_rev-vdW-DF2": {"copies_by_their_bonds": {"N to 2 Rh": 6}, "bonds_to_the_slab_Å": {"N–Rh": "2.04 to 2.05"}, "to_the_nearest_other_copy_Å": "3.01", "mean_bader_charge_e": -0.27, "work_function_eV": 2.98, "largest_move_of_a_slab_atom_Å": 0.17, "the_last_copy's_wavenumbers_cm-1": "169 397 478 663 725 778 1454 3250 3384", "structure_Å": "N 7.81 7.44 1.68; H 8.25 7.97 2.44; H 7.21 6.71 2.07; N 5.73 0.62 1.68; H 6.16 1.16 2.44; H 5.13 -0.11 2.07; N 4.45 3.32 1.31; H 5.10 4.11 1.15; H 4.32 3.16 2.31; N 1.55 4.03 1.68; H 1.99 4.56 2.44; H 0.95 3.30 2.07; N 6.54 10.14 1.31; H 7.18 10.93 1.15; H 6.41 9.98 2.31; N 0.28 6.73 1.31; H 0.92 7.52 1.15; H 0.14 6.57 2.31"}}, {"copies": 8, "per_nm²": 7.5, "each_further_copy_eV": {"rev-vdW-DF2": -0.13, "r²SCAN+rVV10": -0.24, "optB88-vdW": -0.16, "RPBE": 0.52, "range": "0.76 eV, 290% of their mean size (0.11 eV without RPBE)", "signs": "differ, but only by RPBE's"}, "mean_of_all_copies_eV": {"rev-vdW-DF2": -0.54, "r²SCAN+rVV10": -0.64, "optB88-vdW": -0.54, "RPBE": 0.02}, "in_rev-vdW-DF2": {"copies_by_their_bonds": {"N to 2 Rh": 8}, "bonds_to_the_slab_Å": {"N–Rh": "2.03 to 2.12"}, "to_the_nearest_other_copy_Å": "2.96 to 3.12", "mean_bader_charge_e": -0.3, "work_function_eV": 2.73, "largest_move_of_a_slab_atom_Å": 0.27, "the_last_copy's_wavenumbers_cm-1": "230 304 443 623 681 752 1441 3291 3395", "structure_Å": "N 5.68 9.09 1.68; H 6.10 9.60 2.46; H 5.08 8.35 2.04; N 2.43 5.10 1.27; H 3.07 5.89 1.06; H 2.32 4.98 2.28; N -0.40 5.88 1.70; H 0.11 6.41 2.43; H -0.95 5.14 2.14; N 6.63 1.61 1.32; H 7.39 2.30 1.18; H 6.50 1.43 2.32; N 3.76 2.49 1.70; H 4.17 3.09 2.42; H 3.14 1.81 2.15; N 8.60 8.53 1.32; H 9.12 9.40 1.18; H 8.45 8.36 2.32; N 1.12 9.76 0.90; H 1.60 10.15 1.72; H 0.59 8.92 1.16; N 7.25 4.75 0.90; H 7.53 5.30 1.72; H 6.54 4.07 1.16"}}, {"copies": 10, "per_nm²": 9.4, "each_further_copy_eV": {"rev-vdW-DF2": 0.2, "r²SCAN+rVV10": 0.1, "optB88-vdW": 0.18, "RPBE": 0.89, "range": "0.79 eV, 231% of their mean size (0.10 eV without RPBE)", "signs": "agree"}, "mean_of_all_copies_eV": {"rev-vdW-DF2": -0.39, "r²SCAN+rVV10": -0.49, "optB88-vdW": -0.4, "RPBE": 0.19}, "in_rev-vdW-DF2": {"copies_by_their_bonds": {"N to 2 Rh": 10}, "bonds_to_the_slab_Å": {"N–Rh": "2.02 to 2.14"}, "to_the_nearest_other_copy_Å": "2.88 to 3.19", "mean_bader_charge_e": -0.31, "work_function_eV": 2.49, "largest_move_of_a_slab_atom_Å": 0.32, "the_last_copy's_wavenumbers_cm-1": "177 428 473 645 784 861 1459 3278 3375", "structure_Å": "N 2.95 8.27 0.95; H 3.25 8.80 1.77; H 2.22 7.60 1.21; N 5.42 6.25 0.95; H 5.88 6.65 1.77; H 4.91 5.40 1.21; N 1.11 1.22 0.91; H 1.37 1.76 1.74; H 0.37 0.54 1.15; N 6.54 1.73 1.32; H 7.04 2.62 1.19; H 6.37 1.57 2.32; N 5.91 9.37 1.72; H 6.37 9.93 2.45; H 5.33 8.66 2.18; N 3.75 2.43 1.71; H 4.24 2.94 2.45; H 3.22 1.65 2.12; N 9.32 3.04 0.91; H 9.80 3.40 1.74; H 8.81 2.18 1.15; N -0.46 5.86 1.70; H -0.06 6.45 2.45; H -1.11 5.19 2.12; N 8.74 8.46 1.32; H 9.51 9.13 1.19; H 8.61 8.26 2.32; N 2.40 5.07 1.35; H 3.05 5.86 1.28; H 2.23 4.86 2.34"}}, {"copies": 12, "per_nm²": 11.2, "each_further_copy_eV": {"rev-vdW-DF2": 0.62, "r²SCAN+rVV10": 0.49, "optB88-vdW": 0.63, "RPBE": 1.45, "range": "0.96 eV, 120% of their mean size (0.14 eV without RPBE)", "signs": "agree"}, "mean_of_all_copies_eV": {"rev-vdW-DF2": -0.22, "r²SCAN+rVV10": -0.33, "optB88-vdW": -0.23, "RPBE": 0.4}, "in_rev-vdW-DF2": {"copies_by_their_bonds": {"N to 2 Rh": 12}, "bonds_to_the_slab_Å": {"N–Rh": "2.03 to 2.10"}, "to_the_nearest_other_copy_Å": "2.84 to 2.94", "mean_bader_charge_e": -0.32, "work_function_eV": 2.35, "largest_move_of_a_slab_atom_Å": 0.3, "the_last_copy's_wavenumbers_cm-1": "226 370 415 578 730 883 1410 3256 3363", "structure_Å": "N 3.22 7.98 0.92; H 3.43 8.50 1.78; H 2.59 7.20 1.13; N 3.78 2.35 1.74; H 3.14 1.70 2.20; H 4.21 2.95 2.46; N 1.55 4.17 1.74; H 1.04 3.41 2.21; H 2.05 4.72 2.46; N 6.54 1.62 1.40; H 7.18 2.41 1.42; H 6.31 1.34 2.37; N 0.27 6.73 1.40; H 0.92 7.52 1.43; H 0.05 6.45 2.37; N 7.95 7.47 1.74; H 7.31 6.82 2.21; H 8.39 8.06 2.46; N 5.73 9.29 1.74; H 5.22 8.53 2.20; H 6.22 9.83 2.46; N 9.49 2.87 0.92; H 9.70 3.39 1.78; H 8.86 2.09 1.13; N 0.92 9.87 0.92; H 1.38 10.18 1.78; H 0.27 9.10 1.13; N -0.13 -0.15 0.65; H -0.52 0.67 1.12; H 0.76 -0.37 1.12; N 4.05 4.96 0.65; H 3.66 5.78 1.12; H 4.93 4.74 1.11; N 7.18 4.76 0.92; H 7.64 5.07 1.78; H 6.54 3.98 1.13"}}, {"copies": 14, "per_nm²": 13.1, "mean_of_all_copies_eV": {"rev-vdW-DF2": 0.02, "r²SCAN+rVV10": -0.08, "optB88-vdW": 0.01, "RPBE": 0.66}, "in_rev-vdW-DF2": {"copies_by_their_bonds": {"N to 2 Rh": 13, "N to 1 Rh": 1}, "bonds_to_the_slab_Å": {"N–Rh": "1.98 to 2.15"}, "to_the_nearest_other_copy_Å": "2.54 to 2.80", "mean_bader_charge_e": -0.32, "work_function_eV": 2.42, "largest_move_of_a_slab_atom_Å": 0.87, "the_last_copy_is_bonded": "N to 2 Rh", "the_last_copy's_wavenumbers_cm-1": "244 407 461 674 786 817 1487 3282 3379", "structure_Å": "N 6.62 1.88 1.06; H 7.20 2.62 0.64; H 6.63 1.89 2.09; N 4.09 4.72 0.56; H 3.87 5.61 1.04; H 5.02 4.42 0.88; N 1.21 2.10 1.33; H 1.56 1.14 1.55; H 0.64 2.44 2.11; N 0.41 10.04 1.26; H 1.37 9.93 1.60; H 0.08 9.08 1.11; N 1.68 4.68 1.97; H 1.12 4.26 2.72; H 2.25 5.41 2.41; N 7.26 4.90 0.94; H 7.82 5.32 1.68; H 6.73 4.12 1.35; N 5.70 9.75 2.01; H 5.13 9.28 2.72; H 6.23 10.48 2.50; N 5.41 7.12 1.36; H 5.77 6.17 1.54; H 4.81 7.39 2.15; N 3.03 8.27 0.91; H 3.41 8.84 1.68; H 2.55 7.45 1.30; N -2.38 10.01 0.57; H -2.80 10.88 0.90; H -1.49 9.91 1.07; N 9.35 3.11 0.91; H 9.71 3.70 1.67; H 8.79 2.35 1.30; N 0.37 6.95 1.08; H 0.97 7.71 0.75; H 0.33 6.93 2.11; N 8.24 7.60 1.97; H 7.85 6.94 2.66; H 8.86 8.24 2.49; N 3.99 2.23 1.94; H 3.49 1.50 2.47; H 4.59 2.75 2.59"}}, {"copies": 16, "per_nm²": 15.0, "mean_of_all_copies_eV": {"rev-vdW-DF2": 0.13, "r²SCAN+rVV10": 0.04, "optB88-vdW": 0.11, "RPBE": 0.76}, "in_rev-vdW-DF2": {"copies_by_their_bonds": {"N to 2 Rh": 11, "N to 1 Rh": 5}, "bonds_to_the_slab_Å": {"N–Rh": "1.98 to 2.15"}, "to_the_nearest_other_copy_Å": "2.63 to 2.91", "mean_bader_charge_e": -0.3, "work_function_eV": 3.3, "largest_move_of_a_slab_atom_Å": 1.05, "the_last_copy_is_bonded": "N to 2 Rh", "the_last_copy's_wavenumbers_cm-1": "318 443 454 631 823 862 1468 3307 3397", "structure_Å": "N 1.52 5.94 1.88; H 0.72 6.28 2.42; H 1.95 5.22 2.47; N 6.25 6.87 1.25; H 6.90 6.76 2.05; H 5.30 7.03 1.59; N 0.24 3.42 1.35; H -0.66 3.25 1.78; H 0.98 3.19 2.02; N 1.91 10.07 1.53; H 2.42 9.53 2.24; H 0.91 10.08 1.76; N 1.19 0.96 0.80; H 0.50 0.21 1.14; H 1.53 1.43 1.65; N 3.19 7.88 0.77; H 2.50 7.19 1.15; H 3.67 8.39 1.58; N 4.71 9.52 2.17; H 5.53 8.97 2.45; H 4.70 10.38 2.75; N 6.00 3.15 0.50; H 6.94 3.10 0.88; H 5.64 4.03 0.88; N 8.29 1.37 0.72; H 7.90 1.97 1.47; H 9.18 1.00 1.05; N 3.85 5.07 0.55; H 4.63 5.10 1.22; H 3.17 5.75 0.89; N 5.91 1.84 2.83; H 5.32 1.45 3.58; H 5.92 2.85 3.04; N 3.40 2.71 1.94; H 3.81 3.42 2.56; H 2.87 2.08 2.55; N -0.22 8.18 0.55; H -0.68 8.95 1.04; H 0.67 7.98 1.00; N 9.00 6.92 2.64; H 9.75 7.55 2.94; H 9.11 6.08 3.21; N 7.78 9.36 1.79; H 8.07 8.58 2.41; H 7.05 9.87 2.31; N 8.24 4.77 1.23; H 7.28 4.90 1.54; H 8.80 4.48 2.03"}}, {"copies": 18, "per_nm²": 16.9, "mean_of_all_copies_eV": {"rev-vdW-DF2": 0.4, "r²SCAN+rVV10": 0.33, "optB88-vdW": 0.41, "RPBE": 1.06}, "in_rev-vdW-DF2": {"copies_by_their_bonds": {"N to 2 Rh": 12, "N to 1 Rh": 6}, "bonds_to_the_slab_Å": {"N–Rh": "1.96 to 2.12"}, "to_the_nearest_other_copy_Å": "2.60 to 2.65", "mean_bader_charge_e": -0.26, "work_function_eV": 3.37, "largest_move_of_a_slab_atom_Å": 0.42, "the_last_copy_is_bonded": "N to 1 Rh", "the_last_copy's_wavenumbers_cm-1": "312 351 439 604 810 937 1565 3085 3292", "structure_Å": "N 8.82 6.38 2.40; H 9.43 5.56 2.57; H 9.17 7.11 3.03; N 2.65 5.32 1.04; H 2.73 5.45 2.06; H 3.18 6.01 0.49; N 9.45 3.10 0.92; H 8.86 2.34 1.27; H 9.80 3.65 1.73; N 0.56 7.02 1.04; H 0.64 7.16 2.06; H 1.09 7.71 0.49; N 1.10 1.40 0.92; H 0.51 0.64 1.27; H 1.45 1.95 1.73; N 7.36 4.80 0.92; H 6.77 4.05 1.27; H 7.72 5.36 1.73; N 3.18 8.21 0.92; H 2.60 7.46 1.27; H 3.54 8.77 1.73; N 4.74 3.62 1.04; H 4.81 3.75 2.06; H 5.27 4.30 0.49; N 8.91 0.21 1.04; H 8.99 0.34 2.06; H 9.44 0.89 0.49; N 5.27 6.51 0.92; H 4.68 5.75 1.27; H 5.63 7.06 1.73; N -1.53 8.73 1.04; H -1.45 8.86 2.06; H -0.99 9.42 0.49; N 6.83 1.91 1.04; H 6.90 2.04 2.06; H 7.36 2.60 0.49; N 4.64 1.26 2.40; H 5.26 0.45 2.57; H 4.99 2.00 3.03; N 6.73 8.08 2.40; H 7.35 7.26 2.57; H 7.08 8.82 3.03; N 1.10 9.92 0.92; H 0.51 9.16 1.27; H 1.45 10.47 1.73; N 4.64 9.78 2.40; H 5.26 8.97 2.57; H 4.99 10.52 3.03; N 2.56 2.97 2.40; H 3.17 2.15 2.57; H 2.91 3.70 3.03; N 0.47 4.67 2.40; H 0.82 5.41 3.03; H 1.08 3.86 2.57"}}, {"copies": 19, "per_nm²": 17.8, "mean_of_all_copies_eV": {"rev-vdW-DF2": 0.48, "r²SCAN+rVV10": 0.41, "optB88-vdW": 0.45, "RPBE": 1.09}, "in_rev-vdW-DF2": {"copies_by_their_bonds": {"N to 2 Rh": 11, "N to 1 Rh": 7, "H to 1 Rh; N to 3 Rh": 1}, "bonds_to_the_slab_Å": {"H–Rh": "1.99", "N–Rh": "1.95 to 2.38"}, "to_the_nearest_other_copy_Å": "2.56 to 2.75", "mean_bader_charge_e": -0.3, "work_function_eV": 3.57, "largest_move_of_a_slab_atom_Å": 1.52, "the_last_copy_is_bonded": "N to 1 Rh", "the_last_copy's_wavenumbers_cm-1": "190 319 447 458 821 928 1519 3042 3328", "structure_Å": "N 7.66 9.60 1.99; H 7.13 10.07 2.74; H 8.36 8.99 2.48; N 1.85 9.87 1.76; H 2.06 9.16 2.46; H 0.88 10.18 1.89; N 1.35 6.59 0.43; H 2.25 6.27 0.81; H 1.08 7.47 0.88; N 1.22 1.03 0.75; H 1.60 1.51 1.60; H 0.51 0.35 1.12; N 0.66 5.56 2.94; H 1.61 5.35 3.25; H 0.07 4.97 3.55; N 3.52 8.09 0.96; H 2.94 7.39 1.41; H 4.11 8.47 1.70; N 5.72 8.04 3.01; H 5.45 7.07 3.23; H 6.48 8.26 3.67; N 8.12 4.74 1.41; H 7.15 4.59 1.66; H 8.68 4.44 2.21; N 3.67 1.95 0.44; H 3.03 2.18 1.21; H 4.02 2.79 -0.10; N 5.85 6.25 1.08; H 4.84 5.97 1.38; H 6.46 5.90 1.83; N -0.17 3.10 1.53; H 0.46 2.68 2.22; H -1.13 2.86 1.76; N 8.50 1.26 0.44; H 9.29 0.75 0.89; H 8.15 1.96 1.10; N 3.73 5.17 2.04; H 3.15 5.70 2.70; H 4.23 4.49 2.64; N 5.04 2.38 3.13; H 5.98 2.77 3.29; H 4.92 1.73 3.91; N 2.29 2.98 2.54; H 1.78 3.58 3.19; H 3.24 2.87 2.97; N 6.81 0.29 2.19; H 7.51 0.92 2.60; H 6.80 -0.55 2.79; N 6.06 2.91 0.63; H 7.01 3.10 0.95; H 5.49 3.67 1.02; N -0.85 8.37 0.34; H -0.24 8.71 1.10; H -1.66 9.01 0.35; N 8.98 7.27 2.73; H 9.92 6.91 3.00; H 8.32 6.79 3.35"}}], "denser_layers": "The search stopped once further copies bound over 3.5 eV more weakly than a lone one on PET-MAD. The last rows may lie past any real saturation.", "unevenness": "In rev-vdW-DF2 these counts lie above patches of a thinner and a denser layer: 14 (0.55 eV a cell), 18 (0.44 eV a cell). Either the copies gather into islands, or the denser layer rebuilds the face, or the cell or the search missed a lower arrangement.", "lower_structures": ["In rev-vdW-DF2, with 19 in the cell, a start in which one of the slab's atoms left its site ended 1.84 eV a cell lower, so that layer is at best metastable."], "whether_the_methods_agree_on_further_copies": {"margin_eV": 0.05, "on_each_member's_sign": {"agree": 4, "disagree": 2}, "on_each_pair's_order": {"agree": 15, "disagree": 0}}, "doubts": ["Some of these results are doubtful; see the notes after them."], "notes_on_the_results": {"doubts": ["With 14, 16, 19 in the cell, atoms of the slab move by up to 1.5 Å, which the listed structures don't show. So those energies include a lifting of atoms or a rebuilding of the face, which wasn't searched for itself. They can lie several eV a cell above the lowest, so no further copy's energy is listed between such a row and the next."]}, "run_times": ["a search for a fragment's layers with the learned potential PET-MAD (138 atoms): 5,892 s on 16 vCPUs (AMD EPYC).", "anneals by molecular dynamics, and relaxations with a learned potential, and not DFT, 10 runs (75 to 129 atoms): 28 to 115 s each on one shared H100.", "relaxations with a learned potential, and not DFT, 10 runs (75 to 129 atoms): 1 to 2 s each on one shared H100.", "rev-vdW-DF2 relaxation of a slab in our DFT code, 39 runs (72 to 129 atoms): 34 to 763 s each on 16 vCPUs (AMD EPYC, Intel Xeon).", "rev-vdW-DF2 single point on a slab in our DFT code, with a search for lower electronic states, 12 runs (72 to 129 atoms): 25 to 1,213 s each on 16 vCPUs (AMD EPYC).", "r²SCAN+rVV10 single point on a slab in our DFT code, with a search for lower electronic states, 11 runs (72 to 129 atoms): 122 to 322 s each on 16 vCPUs (AMD EPYC).", "optB88-vdW single point on a slab in our DFT code, with a search for lower electronic states, 11 runs (72 to 129 atoms): 38 to 99 s each on 16 vCPUs (AMD EPYC).", "RPBE single point on a slab in our DFT code, with a search for lower electronic states, 11 runs (72 to 129 atoms): 29 to 68 s each on 16 vCPUs (AMD EPYC).", "rev-vdW-DF2 force constants of an adsorbate by finite differences in our DFT code, 10 runs (75 to 129 atoms): 292 to 634 s each on 16 vCPUs (AMD EPYC, Intel Xeon)."]}